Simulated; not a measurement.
{"formula": "MgMnV2O6", "space_group": "Cm", "property": "band gap", "method": {"name": "HSE06, without phonons or spin–orbit coupling", "program": "dft", "known_error": "In our tests on 44 magnetic insulators of 3d metals, HSE06 missed the measured gap, mostly an edge of absorption, by 0.7 eV on average, and was usually too wide."}, "notes": ["Whether the gap is direct is judged in the zone of the magnetic cell, which is twice as large as the crystal's primitive cell and folds its bands.", "HSE06 can hold up moments and open a false gap in a compound that is really a metal, as many with one d electron or a mixed valence are.", "The remaining notes are on the crystal's structure and ground state.", "r²SCAN+U can choose the wrong magnetic order, or give one to a crystal that really has none."], "caution": "The crystal's structure or ground state is in some doubt; see the notes after the results.", "structure": {"cell": {"a": 9.626, "b": 3.805, "c": 6.861, "beta": 88.57}, "sites": [["Mg", "2a", 0, 0, 0], ["Mn", "2a", 0.3959, 0, 0.297], ["V", "2a", 0.0609, 0, 0.5507], ["V", "2a", 0.3392, 0, 0.7582], ["O", "2a", 0.1671, 0, 0.832], ["O", "2a", 0.2351, 0, 0.4854], ["O", "2a", 0.4311, 0, 0.9991], ["O", "2a", 0.5095, 0, 0.5706], ["O", "2a", 0.893, 0, 0.7391], ["O", "2a", 0.9829, 0, 0.2965]], "relaxed_in": "r²SCAN+U (U = 1.7 eV on Mn and 1 eV on V)", "starting_structure": "a calculated one from the Materials Project"}, "values": {"band_gap_eV": 2.48, "gap_type": "indirect, but nearly direct", "least_direct_gap_eV": 2.5, "sizes_of_the_largest_moments_within_atomic_spheres_μB": {"Mn": 3.98, "V": 0.8}}, "ground_state": {"method": "r²SCAN+U", "program": "dft", "energy_above_hull_meV_per_atom": 82, "band_gap_eV": 1.38, "magnetic_order": "antiferromagnetic"}, "notes_on_the_results": {"notes": ["The remaining notes are on the crystal's structure and ground state.", "Another structure of this formula, one from the Materials Project in space group Cm too but with its atoms arranged differently, lies 26 meV per atom below the crystal."]}, "run_times": {"this_property": ["HSE06 single point with band energies (20 atoms, 36 k-points, bands at 7 k-points, spin-polarised): 97 s on 16 vCPUs (AMD EPYC)."]}}